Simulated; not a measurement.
{"formula": "BaPdZn11", "space_group": "C2/m", "property": "electric field gradients and quadrupole couplings", "method": {"name": "r²SCAN", "program": "our DFT code", "known_error": "In our tests on 74 crystals, 83 quadrupole couplings of various elements lay typically 10% from the measured ones, and within 25% four times in five, though small ones can be far off."}, "notes": ["The gradients are for atoms at rest. Vzz is the tensor's principal value of largest size. A coupling is the size of eQVzz/h, for the isotope's tabulated quadrupole moment Q (Stone, IAEA, INDC(NDS)-0833, 2021). A site's number counts its element's sites in the structure's order.", "The gradient at Pd is what is left of large parts that cancel. In our repeats of gradients over 0.3 × 10²¹ V/m² that passed our other checks, our DFT code's and VASP's sizes differed by over a quarter at 3 of 36 sites of Pd and 12 of 55 of Pt."], "caution": "Some of these results are doubtful; see the notes after them.", "values": {"sites": {"Ba": {"Vzz_1e21_V_per_m2": 8.41, "asymmetry": 0.62, "isotope": "137Ba", "quadrupole_coupling_size_MHz": 48.0, "highest_NQR_line_MHz": 25.5}, "Pd": {"Vzz_1e21_V_per_m2": -1.05, "asymmetry": 0.45, "isotope": "105Pd", "quadrupole_coupling_size_MHz": 16.8, "highest_NQR_line_MHz": 4.87}, "Zn1": {"Vzz_1e21_V_per_m2": -5.4, "asymmetry": 0.16, "Vzz_axis": "along a (towards a neighbouring Pd)", "isotope": "67Zn", "quadrupole_coupling_size_MHz": 15.9, "highest_NQR_line_MHz": 4.76}, "Zn2": {"Vzz_1e21_V_per_m2": 1.08, "asymmetry": 0.63, "Vzz_axis": "at 89° to its shortest bond (to Zn)", "isotope": "67Zn", "quadrupole_coupling_size_MHz": 3.2, "highest_NQR_line_MHz": 0.9}, "Zn3": {"Vzz_1e21_V_per_m2": -2.83, "asymmetry": 0.94, "Vzz_axis": "along its bonds to Pd and Zn", "isotope": "67Zn", "quadrupole_coupling_size_MHz": 8.35, "highest_NQR_line_MHz": 2.23}, "Zn4": {"Vzz_1e21_V_per_m2": 2.44, "asymmetry": 0.76, "Vzz_axis": "at 84° to its shortest bond (to Zn)", "isotope": "67Zn", "quadrupole_coupling_size_MHz": 7.21, "highest_NQR_line_MHz": 1.98}}}, "structure": {"cell": {"a": 5.056, "b": 13.145, "c": 7.004, "beta": 110.99}, "sites": [["Ba", "2a", 0, 0, 0], ["Pd", "2d", 0, 0.5, 0.5], ["Zn", "2c", 0, 0, 0.5], ["Zn", "4e", 0.25, 0.25, 0], ["Zn", "8j", 0.1218, 0.3763, 0.2462], ["Zn", "8j", 0.1851, 0.1775, 0.3602]], "relaxed_in": "r²SCAN", "starting_structure": "a calculated one from the Alexandria database"}, "ground_state": {"method": "r²SCAN", "program": "our DFT code", "energy_above_hull_meV_per_atom": 98, "magnetic_order": "none"}, "notes_on_the_results": {"notes": ["At Ba and Pd, a coarser mesh of k-points may change the gradient by up to a quarter, or by 0.04 × 10²¹ V/m² where it is small.", "Where the asymmetry is near 1, Vzz's sign and axis say little."]}, "run_times": {"this_property": ["Our DFT code, r²SCAN single point with electric field gradients, 2 runs (13 atoms): 22 s (450 k-points) and 60 s (900 k-points) on 16 vCPUs (Intel Xeon)."]}}